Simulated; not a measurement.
{"formula": "PdPt4Ag", "space_group": "P4/mmm", "property": "plasma frequency and Fermi velocity", "method": {"name": "r²SCAN", "program": "The DFT code and BoltzTraP2 26.3.1", "known_error": "In our tests on 28 metals, its plasma frequencies missed the measured ones by 13% in the median and were mostly too high, most of all in the magnets Fe and FeSn, at 1.7 and 2.6 times the measured."}, "notes": ["BoltzTraP2 interpolated the bands from 3570 irreducible k-points. The sums over the Fermi surface are at 300 K, without spin–orbit coupling. The plasma frequency is Drude's, unscreened. All electrons are taken to have one mean free path λ, which isn't calculated. Correlations that make electrons heavier are left out.", "These are the figures of the magnetic order that is given, and can change much with that order."], "caution": "The crystal's structure or ground state is in some doubt; see the notes after the results.", "structure": {"cell": {"a": 2.774, "c": 12.088}, "sites": [["Pd", "1a", 0, 0, 0], ["Pt", "2g", 0, 0, 0.3249], ["Pt", "2h", 0.5, 0.5, 0.1615], ["Ag", "1d", 0.5, 0.5, 0.5]], "relaxed_in": "r²SCAN", "starting_structure": "a calculated one from the Alexandria database"}, "values": {"plasma_frequency_eV": 5.71, "rms_fermi_velocity_1e5_m_per_s": 3.85, "resistivity_times_mean_free_path_1e-16_ohm_m2": 7.27, "lowest_plasma_frequency_eV": 4.25, "highest_plasma_frequency_eV": 6.32, "resistivity_times_mean_free_path_along_best_axis_1e-16_ohm_m2": 5.97, "resistivity_times_mean_free_path_along_worst_axis_1e-16_ohm_m2": 12.9, "spin_polarisation_of_current_percent": 4}, "ground_state": {"method": "r²SCAN", "program": "dft", "energy_above_hull_meV_per_atom": 43, "magnetic_order": "ferromagnetic", "kind_of_order_is_decided_in_this_method": false}, "notes_on_the_results": {"notes": ["The plasma frequency is 6.32 eV in the ab plane and 4.25 along c, with a root mean square of 5.71.", "The resistivity times λ is 5.97 × 10⁻¹⁶ Ω m² in the ab plane and 12.9 along c, with a harmonic mean of 7.27.", "The mean plasma frequency is 4.11 eV for the majority spin and 3.97 eV for the minority spin, which add in squares. In these sums the two spins have 0.65 and 0.66 states per eV and atom, with root-mean-square velocities of 3.92 and 3.77 × 10⁵ m/s. With one relaxation time, the current's spin polarisation is 4%, in favour of the majority spin.", "The remaining notes are on the crystal's structure and ground state.", "The magnetic order is undecided, since the lowest states are too close to rank with confidence. DFT often gives a metal weak moments that the real one lacks, so this one's may not be real."]}, "run_times": {"this_property": ["r²SCAN single point with band energies (6 atoms, 900 k-points, bands at 98 k-points, spin-polarised): 35 s on 4 vCPUs (AMD EPYC).", "r²SCAN single point with band energies, 16 runs (6 atoms, 900 k-points, spin-polarised): from 16 s (bands at 456 k-points) to 22 s (bands at 320 k-points) on 16 vCPUs (AMD EPYC), summing to 4.9 min.", "BoltzTraP2, band interpolation and Boltzmann transport, 4 runs (6 atoms, 28 bands): from 19 s (98 irreducible k-points) to 67 s (1,368 irreducible k-points) on 4 vCPUs (AMD EPYC), summing to 2.2 min.", "BoltzTraP2, band interpolation and Boltzmann transport (6 atoms, 28 bands, 3,570 irreducible k-points): 3.3 min on 32 vCPUs (AMD EPYC).", "Together these used 3.2 vCPU-hours."]}}